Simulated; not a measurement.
{"formula": "Na2Pt3O8", "space_group": "C2/m", "property": "electric field gradients and quadrupole couplings", "method": {"name": "r²SCAN", "program": "dft", "known_error": "In our tests on 74 crystals, none a known magnet or with a U, 83 quadrupole couplings lay typically 10% from the measured ones, but small ones can be far off, and in four salts with nearly degenerate d orbitals Fe's Mössbauer splittings were mostly 1.6 to 3 times too large."}, "notes": ["The gradients are for atoms at rest. Vzz is the tensor's principal value of largest size. A coupling is the size of eQVzz/h, for the isotope's tabulated quadrupole moment Q (Stone, IAEA, INDC(NDS)-0833, 2021). A site's number counts its element's sites in the structure's order.", "Spin–orbit coupling is left out, which can move the gradients at and beside Pt. In our tests it moved some heavy elements' by next to nothing, and Bi's in Bi₂Se₃ by over half.", "The gradients are those of the magnetic state, whose order, uneven filling of the orbitals or slight distortion can give a site a gradient or an asymmetry that the structure's symmetry forbids. Where it makes a site's atoms differ, the largest is given. An NQR line leaves out the hyperfine field of that order, which would split it.", "The remaining notes are on the crystal's structure and ground state.", "The ground state's two gaps alone don't show whether spin–orbit coupling has inverted the bands.", "r²SCAN can choose the wrong magnetic order, or give one to a crystal that really has none."], "caution": "Some of these results are doubtful; see the notes after them.", "values": {"sites": {"Na": {"Vzz_1e21_V_per_m2": -0.49, "asymmetry": 0.77, "Vzz_axis": "at 62° to its shortest bond (to O)", "isotope": "23Na", "quadrupole_coupling_size_MHz": 1.23, "highest_NQR_line_MHz": 0.671}, "Pt1": {"Vzz_1e21_V_per_m2": null}, "Pt2": {"Vzz_1e21_V_per_m2": null}, "O1": {"Vzz_1e21_V_per_m2": -7.1, "asymmetry": 0.23, "isotope": "17O", "quadrupole_coupling_size_MHz": 4.4, "highest_NQR_line_MHz": 1.3}, "O2": {"Vzz_1e21_V_per_m2": -11.3, "asymmetry": 0.74, "isotope": "17O", "quadrupole_coupling_size_MHz": 6.98, "highest_NQR_line_MHz": 1.93}, "O3": {"Vzz_1e21_V_per_m2": -9.81, "asymmetry": 0.81, "isotope": "17O", "quadrupole_coupling_size_MHz": 6.07, "highest_NQR_line_MHz": 1.66}}}, "structure": {"cell": {"a": 11.172, "b": 6.182, "c": 5.235, "beta": 109.51}, "sites": [["Na", "4i", 0.2791, 0, 0.849], ["Pt", "2a", 0, 0, 0], ["Pt", "4h", 0, 0.2563, 0.5], ["O", "4i", 0.0957, 0, 0.4058], ["O", "4i", 0.4, 0, 0.5568], ["O", "8j", 0.0991, 0.2239, 0.8891]], "relaxed_in": "r²SCAN", "starting_structure": "a calculated one from the Alexandria database"}, "ground_state": {"method": "r²SCAN", "program": "dft", "energy_above_hull_meV_per_atom": 14, "magnetic_order": "ferromagnetic", "kind_of_order_is_decided_in_this_method": false}, "notes_on_the_results": {"notes": ["In 10²¹ V/m², Vzz comes out as +8.44 (asymmetry 0.04) at Pt1 and −9.61 (asymmetry 0.50) at Pt2. That isn't given as a value, since it's what is left of large parts that cancel, on which our codes have disagreed.", "Where the asymmetry is near 1, Vzz's sign and axis say little.", "The remaining notes are on the crystal's structure and ground state.", "The magnetic order is undecided, since the lowest states are too close to rank with confidence.", "In r²SCAN, a gap as narrow as this crystal's is often half the real one, or less."]}, "run_times": {"this_property": ["r²SCAN single point with electric field gradients, 2 runs (13 atoms, spin-polarised): 31 s (512 k-points) and 81 s (1,188 k-points) on 16 vCPUs (Intel Xeon)."]}}